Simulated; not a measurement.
{"formula": "Sr5Zn2In", "space_group": "I4/mcm", "property": "Bader charges", "method": {"name": "r²SCAN, with Bader's analysis of the density", "program": "our DFT code", "known_error": "In our tests on over 100 crystals, our DFT code's and VASP's mean charges of an element differed by 0.01 e in the median, and by about 0.3 e at most, in perchlorates, where our DFT code's match a calculation with all the electrons."}, "notes": ["Sites are numbered by element in the order of the structure's list, and are given only where an element's atoms differ by 0.05 e or more.", "A Bader charge is not an oxidation state: in a salt it's usually smaller, and in an alloy it also counts how the atoms share the space.", "Our own script averages the atoms' charges, and gives any maximum of the density on a bond between two like atoms of a non-metal or metalloid to those atoms.", "Electrons between the atoms, as in an electride, count as an atom's unless the density has a maximum there."], "caution": "The crystal's structure or ground state is in some doubt; see the notes after the results.", "values": {"mean_charges_e": {"Sr": 1.19, "Zn": -1.53, "In": -2.89}, "charges_of_unlike_sites_e": {"Sr1": 1.12, "Sr2": 1.21}, "mean_basin_volumes_Å3": {"Sr": 26.3, "Zn": 43.9, "In": 76.7}}, "structure": {"cell": {"a": 8.35, "c": 16.99}, "sites": [["Sr", "4c", 0, 0, 0], ["Sr", "16l", 0.1797, 0.6797, 0.1454], ["Zn", "8h", 0.3967, 0.8967, 0], ["In", "4a", 0, 0, 0.25]], "relaxed_in": "r²SCAN", "starting_structure": "a calculated one from the Alexandria database"}, "ground_state": {"method": "r²SCAN", "program": "our DFT code", "energy_above_hull_meV_per_atom": 0, "magnetic_order": "ferromagnetic", "kind_of_order_is_decided_in_this_method": false}, "notes_on_the_results": {"notes": ["The remaining notes are on the crystal's structure and ground state.", "The magnetic order is undecided, since no order with opposed spins was tried. DFT often gives a metal weak moments that the real one lacks, so this one's may not be real."]}, "run_times": {"this_property": ["Our DFT code, r²SCAN single point with Bader charges, 2 runs (16 atoms, 147 k-points, spin-polarised): 57 to 61 s each on 16 vCPUs (AMD EPYC)."]}}